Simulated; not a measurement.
{"formula": "C12H16ClN", "space_group": "P2_1", "property": "orbital make-up of the electronic states", "method": {"name": "r²SCAN+rVV10, with Löwdin's projections of the states", "program": "our DFT code", "known_error": "In our tests on 61 crystals, our DFT code and VASP agreed within 0.05 eV on a centre and 1 point on a share nine times in ten, but another choice of orbitals often changes a share by 10 to 60% of itself, and typically moves a centre by 0.1 eV, or by 0.3 for an early metal's d and 0.7 for a metal's p."}, "notes": ["Our DFT code projects the states on free atoms' orbitals, made orthogonal by Löwdin's method, and our own script averages over energy, so counts and shares are approximate.", "A shell's centre is the mean energy of the middle 80% of its filled states, over all its element's atoms, and its marks are the means around their 10% and 90% points. Its count includes its share of the bonds, so a formally empty shell has one too.", "What a shell has below the lowest energy that is counted, as in the 2s bands of N, O and F, is left out, so its count can be short.", "Energies are from the valence-band top, and states are counted down to −12 eV. A shell may have gaps between its marks, so its centre is a mean and needn't be a level. Weight in a distant band can pull a mark far out, and the centre too.", "The shares of the highest filled and the lowest empty state are means over any states that are degenerate with them. Those within 0.3 eV can differ, since a flatter band nearby can outweigh that state.", "The rest of the states lies in shells that aren't named, such as most elements' outer s, or in no orbital, as between the atoms.", "The remaining notes are on the crystal's structure and ground state.", "In a crystal of molecules, the gap in r²SCAN+rVV10 was typically 35 to 45% narrower than by G₀W₀ in our tests."], "values": {"filled_shells": {"C 2p": {"electrons_per_atom": 2.9, "centre_eV": -4.05, "lower_mark_eV": -8.4, "upper_mark_eV": -0.6}, "H 1s": {"electrons_per_atom": 0.7, "centre_eV": -5.23, "lower_mark_eV": -9.4, "upper_mark_eV": -2.4}, "N 2p": {"electrons_per_atom": 3.5, "centre_eV": -6.98, "lower_mark_eV": -9.1, "upper_mark_eV": -2.7}, "Cl 3p": {"electrons_per_atom": 5.7, "centre_eV": -0.71, "lower_mark_eV": -1.5, "upper_mark_eV": -0.5}}, "shares_within_0.3_eV_of_the_valence_band_top_percent": {"C 2p": 87, "Cl 3p": 9, "H 1s": 3, "N 2p": 1, "the rest": 1}, "shares_within_0.3_eV_of_the_conduction_band_bottom_percent": {"C 2p": 88, "H 1s": 3, "the rest": 9}, "shares_of_the_highest_filled_state_percent": {"C 2p": 93, "H 1s": 3, "Cl 3p": 3, "the rest": 1}, "shares_of_the_lowest_empty_state_percent": {"C 2p": 87, "H 1s": 2, "the rest": 11}}, "structure": {"cell": {"a": 7.37, "b": 7.159, "c": 11.769, "beta": 107.67}, "sites": [["C", "2a", 0.0208, 0, 0.3186], ["C", "2a", 0.0631, 0.5883, 0.8044], ["C", "2a", 0.1265, 0.7888, 0.8004], ["C", "2a", 0.1101, 0.5396, 0.5083], ["C", "2a", 0.1294, 0.4661, 0.621], ["C", "2a", 0.2467, 0.505, 0.4512], ["C", "2a", 0.2605, 0.1722, 0.1718], ["C", "2a", 0.2891, 0.3566, 0.6757], ["C", "2a", 0.366, 0.1594, 0.0864], ["C", "2a", 0.4054, 0.3962, 0.5064], ["C", "2a", 0.4257, 0.3218, 0.6189], ["C", "2a", 0.4517, 0.1499, 0.0144], ["H", "2a", 0.0106, 0.8775, 0.7488], ["H", "2a", -0.014, 0.6236, 0.4646], ["H", "2a", 0.005, 0.1138, 0.0379], ["H", "2a", 0.0874, 0.8669, 0.3079], ["H", "2a", 0.1072, 0.929, 0.12], ["H", "2a", 0.1319, 0.0901, 0.375], ["H", "2a", 0.184, 0.8471, 0.8898], ["H", "2a", 0.1842, 0.5046, 0.8563], ["H", "2a", 0.2391, 0.7921, 0.758], ["H", "2a", 0.2312, 0.3185, 0.1863], ["H", "2a", 0.2282, 0.5622, 0.363], ["H", "2a", 0.3068, 0.2962, 0.763], ["H", "2a", 0.3403, 0.1083, 0.2566], ["H", "2a", 0.4645, 0.6422, 0.0458], ["H", "2a", 0.5126, 0.3691, 0.4624], ["H", "2a", 0.4519, 0.7371, 0.3361], ["N", "2a", 0.0755, 0.0709, 0.1252], ["Cl", "2a", 0.1874, 0.6562, 0.1285]], "relaxed_in": "r²SCAN+rVV10", "starting_structure": "a measured one from the Crystallography Open Database"}, "ground_state": {"method": "r²SCAN+rVV10", "program": "our DFT code", "energy_above_hull_meV_per_atom": 197, "magnetic_order": "none"}, "notes_on_the_results": {"notes": ["The remaining notes are on the crystal's structure and ground state.", "Its volume ends 6% smaller than in the measured structure from which it began. The calculation leaves out thermal and zero-point expansion."]}, "run_times": {"this_property": ["Our DFT code, r²SCAN+rVV10 single point with density of states (60 atoms, 48 k-points, 320-point k-mesh for the density of states): 3.2 min on 16 vCPUs (Intel Xeon)."]}}